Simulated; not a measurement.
{"material": "monolayer BiOBr on VSe₂", "family": "contacts to monolayer semiconductors", "design": {"channel": "BiOBr", "contact": "VSe2", "face": null}, "system": "monolayer BiOBr on VSe₂", "channel": "BiOBr", "contact": "VSe₂", "contact_structure": "1T", "contact_face": "(0001)", "method": "One unstrained sheet on a slab of the contact, relaxed in r²SCAN+rVV10 by our DFT code, with 0.1 eV of Gaussian smearing, from a structure that the learned potential PET-MAD had chosen and relaxed. The Fermi level and the electrostatic potential are from r²SCAN+rVV10 single points in our DFT code. The work of separation is from r²SCAN+rVV10 single points on the whole and its two parts, in our DFT code. The free sheet's HSE06 band edges, from our DFT code, with spin–orbit shifts from HSE06 runs with and without the coupling in our DFT code, are placed by the electrostatic potential at the sheet's innermost atoms. The values are the cells' weighted mean. The check against measurements used spin–orbit shifts from r²SCAN+rVV10 in VASP, and wasn't repeated with the shifts that are used here.", "check_against_measurements": {"summary": "Against published spectra of 18 monolayers on clean conductors (such as those of Bruix et al.), hole barriers were 0.20 eV off (root mean square, and 0.64 at worst), and the change from one channel to another 0.13 eV off, while three monolayer transistors' electron barriers (Xing et al. and Liu et al.) were 0.16 to 0.63 eV under the calculated ones. The change from one contact to another is much less sure: in those spectra it was 0.23 eV off, no better than predicting no change (0.20), and in devices, mostly of thicker flakes that were calculated as one sheet, it was 0.34 eV off against 0.42, a gain that rests on one laboratory's series, with only 5 of 14 large calculated changes measured at half their size or more. One more measured contact gave no result, as its relaxation didn't settle. A later comparison, with one spectrum each of MoSSe, WSSe, PtTe₂, phosphorene, arsenene and PbI₂ (such as that of Sakano et al.), was worse: their hole barriers were 0.38 eV off (0.73 for phosphorene), and a change of channel 0.41 eV, against 0.73 for predicting none. Beyond those, only the dichalcogenides of Mo and W, PtSe₂, InSe and GaSe were compared. The other properties, the metallic compounds and most of the other contacts weren't.", "properties": {"electron barrier": {"bar": "missed, with an error of 0.23 eV in a change of contact in spectra, against 0.20 for predicting no change, though it met the bar in devices and, over all the spectra, for a change of channel", "least_change_taken_as_resolved": "0.45 eV"}, "hole barrier": {"bar": "missed, with an error of 0.23 eV in a change of contact in spectra, against 0.20 for predicting no change, though it met the bar in devices and, over all the spectra, for a change of channel", "least_change_taken_as_resolved": "0.45 eV"}}, "failed": {"a barrier's change between two contacts, against spectra": "an error in a change of 0.23 eV, against a bar of 0.40 and 0.20 for predicting no change, though it beat that against devices"}}, "limits": "This is an ideal, clean and static contact to an undoped sheet, unlike a metal that is evaporated straight onto one. The free sheet's edges are moved rigidly, which leaves out the contact's screening of the gap and the mixing of their states. Barriers read from transistors can be far lower. Only pure Fe, Co and Ni have spin, and no charge density wave is looked for, though a contact's free top layer can relax into one. The sheet can shift one thin slab's work function by up to about 0.3 eV.", "definitions": "The electron barrier is the sheet's conduction edge less the Fermi level, and the hole barrier the Fermi level less its valence edge. The spacing is between the two facing planes of atoms. The work of separation parts the two without letting either relax.", "free_sheet": {"structure": "matlockite type", "lattice_A": [3.898, 3.898], "ionisation_energy_eV": 7.879, "electron_affinity_eV": 4.886}, "values": {"electron_barrier_eV": 0.231, "hole_barrier_eV": 2.762, "work_function_of_slab_underside_eV": 5.221, "vacuum_level_change_on_adding_sheet_eV": -0.078, "rigid_work_of_separation_J_per_m2": 0.231, "spacing_between_outer_planes_A": 3.44}, "cells": [{"contact_thickness": "2 layers", "contact_strains": [0.01, -0.0117], "area_A2": 182.38, "weight": 1, "values": {"electron_barrier_eV": 0.231, "hole_barrier_eV": 2.762, "work_function_of_slab_underside_eV": 5.221, "vacuum_level_change_on_adding_sheet_eV": -0.078, "rigid_work_of_separation_J_per_m2": 0.231, "spacing_between_outer_planes_A": 3.44}, "largest_force_eV_per_A": 0.023, "structure_from_learned_potential": {"cell_A": [[3.898, 7.797, 0.0], [-19.492, 7.797, 0.0], [0.0, 0.0, 32.605]], "symbols": ["Bi", "Br", "Bi", "O", "O", "Br", "Bi", "Br", "Bi", "O", "O", "Br", "Bi", "Br", "Bi", "O", "O", "Br", "Bi", "Br", "Bi", "O", "O", "Br", "Bi", "Br", "Bi", "O", "O", "Br", "Bi", "Br", "Bi", "O", "O", "Br", "Bi", "Br", "Bi", "O", "O", "Br", "Bi", "Br", "Bi", "O", "O", "Br", "Bi", "Br", "Bi", "O", "O", "Br", "Bi", "Br", "Bi", "O", "O", "Br", "Bi", "Br", "Bi", "O", "O", "Br", "Bi", "Br", "Bi", "O", "O", "Br", "Se", "Se", "Se", "Se", "Se", "Se", "Se", "Se", "Se", "Se", "Se", "Se", "Se", "Se", "Se", "Se", "Se", "Se", "Se", "V", "V", "V", "V", "V", "V", "V", "V", "V", "V", "V", "V", "V", "V", "V", "V", "V", "V", "V", "Se", "Se", "Se", "Se", "Se", "Se", "Se", "Se", "Se", "Se", "Se", "Se", "Se", "Se", "Se", "Se", "Se", "Se", "Se", "Se", "Se", "Se", "Se", "Se", "Se", "Se", "Se", "Se", "Se", "Se", "Se", "Se", "Se", "Se", "Se", "Se", "Se", "Se", "V", "V", "V", "V", "V", "V", "V", "V", "V", "V", "V", "V", "V", "V", "V", "V", "V", "V", "V", "Se", "Se", "Se", "Se", "Se", "Se", "Se", "Se", "Se", "Se", "Se", "Se", "Se", "Se", "Se", "Se", "Se", "Se", "Se"], "positions_A": [[-18.366, 14.88, 23.99], [-16.423, 16.828, 25.597], [-16.415, 16.82, 21.492], [-18.363, 16.829, 22.727], [-16.414, 14.881, 22.736], [-18.342, 14.908, 19.869], [-18.367, 18.778, 23.985], [-16.423, 20.726, 25.591], [-16.416, 20.72, 21.486], [-18.365, 20.725, 22.72], [-16.415, 18.781, 22.73], [-18.356, 18.802, 19.847], [-14.468, 14.874, 24.002], [-12.522, 16.819, 25.605], [-12.522, 16.817, 21.499], [-14.467, 16.824, 22.742], [-12.522, 14.868, 22.742], [-14.453, 14.876, 19.861], [-14.468, 18.777, 23.996], [-12.524, 20.723, 25.602], [-12.518, 20.716, 21.497], [-14.465, 20.726, 22.734], [-12.518, 18.774, 22.741], [-14.437, 18.782, 19.874], [-10.572, 10.962, 23.991], [-8.621, 12.91, 25.592], [-8.631, 12.915, 21.486], [-10.575, 12.912, 22.736], [-8.626, 10.962, 22.723], [-10.598, 10.935, 19.871], [-10.571, 14.862, 23.998], [-8.62, 16.81, 25.598], [-8.631, 16.815, 21.493], [-10.573, 16.816, 22.744], [-8.627, 14.859, 22.73], [-10.6, 14.863, 19.876], [-10.571, 18.766, 24.002], [-8.621, 20.712, 25.603], [-8.629, 20.716, 21.498], [-10.57, 20.718, 22.745], [-8.627, 18.761, 22.737], [-10.581, 18.777, 19.862], [-6.673, 10.963, 23.979], [-4.724, 12.915, 25.584], [-4.731, 12.916, 21.473], [-6.678, 12.912, 22.72], [-4.726, 10.968, 22.716], [-6.682, 10.963, 19.829], [-6.674, 14.86, 23.985], [-4.723, 16.81, 25.587], [-4.732, 16.813, 21.478], [-6.678, 16.809, 22.728], [-4.728, 14.863, 22.719], [-6.69, 14.838, 19.85], [-2.774, 7.08, 23.98], [-0.829, 9.029, 25.586], [-0.823, 9.025, 21.479], [-2.773, 9.024, 22.716], [-0.822, 7.083, 22.724], [-2.769, 7.079, 19.836], [-2.775, 10.974, 23.976], [-0.828, 12.924, 25.584], [-0.825, 12.921, 21.474], [-2.776, 12.92, 22.714], [-0.823, 10.978, 22.72], [-2.774, 10.965, 19.838], [-2.775, 14.866, 23.976], [-0.827, 16.818, 25.583], [-0.829, 16.817, 21.471], [-2.778, 16.814, 22.715], [-0.825, 14.872, 22.717], [-2.778, 14.869, 19.831], [0.792, 6.529, 16.356], [0.372, 3.254, 16.364], [-0.04, -0.026, 16.385], [-1.859, 8.587, 16.396], [-2.273, 5.298, 16.383], [-2.687, 2.011, 16.367], [-4.539, 10.65, 16.414], [-4.941, 7.362, 16.412], [-5.347, 4.075, 16.405], [-7.62, 9.425, 16.402], [-8.033, 6.138, 16.41], [-10.267, 11.488, 16.353], [-10.687, 8.208, 16.367], [-11.103, 4.92, 16.385], [-12.942, 13.518, 16.402], [-13.343, 10.239, 16.381], [-13.749, 6.963, 16.359], [-16.038, 12.284, 16.402], [-16.44, 9.002, 16.411], [-1.121, 6.816, 14.818], [-1.531, 3.534, 14.807], [1.964, 8.043, 14.806], [-3.778, 8.881, 14.855], [-4.19, 5.591, 14.844], [-4.603, 2.3, 14.831], [-6.437, 10.934, 14.852], [-6.846, 7.643, 14.862], [-7.26, 4.364, 14.86], [-9.509, 9.707, 14.813], [-9.925, 6.425, 14.829], [-12.185, 11.764, 14.821], [-12.589, 8.485, 14.805], [-12.994, 5.197, 14.801], [-14.859, 13.792, 14.846], [-15.266, 10.51, 14.849], [-15.674, 7.236, 14.84], [1.558, 4.756, 14.816], [-18.345, 9.274, 14.835], [-0.353, 5.048, 13.264], [-0.756, 1.761, 13.266], [2.735, 6.272, 13.273], [-3.03, 7.111, 13.289], [-3.441, 3.825, 13.278], [0.051, 8.335, 13.268], [-5.68, 9.16, 13.305], [-6.097, 5.878, 13.303], [-6.513, 2.597, 13.298], [-8.742, 7.93, 13.284], [-9.16, 4.646, 13.297], [-11.419, 9.994, 13.262], [-11.822, 6.708, 13.261], [-8.329, 11.216, 13.27], [-14.1, 12.031, 13.29], [-14.511, 8.755, 13.28], [-11.018, 13.275, 13.268], [-17.169, 10.786, 13.284], [-17.584, 7.51, 13.292], [0.821, 6.566, 10.109], [0.41, 3.283, 10.109], [0.0, 0.0, 10.109], [-1.847, 8.618, 10.109], [-2.257, 5.335, 10.109], [-2.667, 2.052, 10.109], [-4.514, 10.67, 10.109], [-4.924, 7.387, 10.109], [-5.335, 4.104, 10.109], [-7.592, 9.438, 10.109], [-8.002, 6.156, 10.109], [-10.259, 11.49, 10.109], [-10.67, 8.207, 10.109], [-11.08, 4.924, 10.109], [-12.926, 13.542, 10.109], [-13.337, 10.259, 10.109], [-13.747, 6.976, 10.109], [-16.004, 12.311, 10.109], [-16.415, 9.028, 10.109], [-1.094, 6.839, 8.558], [-1.505, 3.556, 8.558], [1.983, 8.07, 8.558], [-3.762, 8.891, 8.558], [-4.172, 5.608, 8.558], [-4.582, 2.325, 8.558], [-6.429, 10.943, 8.558], [-6.839, 7.66, 8.558], [-7.25, 4.377, 8.558], [-9.507, 9.712, 8.558], [-9.917, 6.429, 8.558], [-12.174, 11.764, 8.558], [-12.584, 8.481, 8.558], [-12.995, 5.198, 8.558], [-14.842, 13.816, 8.558], [-15.252, 10.533, 8.558], [-15.662, 7.25, 8.558], [1.573, 4.788, 8.558], [-18.33, 9.302, 8.558], [-0.342, 5.061, 7.0], [-0.752, 1.778, 7.0], [2.736, 6.292, 7.0], [-3.009, 7.113, 7.0], [-3.42, 3.83, 7.0], [0.068, 8.344, 7.0], [-5.677, 9.165, 7.0], [-6.087, 5.882, 7.0], [-6.497, 2.599, 7.0], [-8.754, 7.934, 7.0], [-9.165, 4.651, 7.0], [-11.422, 9.986, 7.0], [-11.832, 6.703, 7.0], [-8.344, 11.217, 7.0], [-14.089, 12.037, 7.0], [-14.5, 8.754, 7.0], [-11.012, 13.268, 7.0], [-17.167, 10.806, 7.0], [-17.577, 7.523, 7.0]]}, "structure_after_dft": {"cell_A": [[3.898, 7.797, 0.0], [-19.492, 7.797, 0.0], [0.0, 0.0, 32.605]], "symbols": ["Bi", "Br", "Bi", "O", "O", "Br", "Bi", "Br", "Bi", "O", "O", "Br", "Bi", "Br", "Bi", "O", "O", "Br", "Bi", "Br", "Bi", "O", "O", "Br", "Bi", "Br", "Bi", "O", "O", "Br", "Bi", "Br", "Bi", "O", "O", "Br", "Bi", "Br", "Bi", "O", "O", "Br", "Bi", "Br", "Bi", "O", "O", "Br", "Bi", "Br", "Bi", "O", "O", "Br", "Bi", "Br", "Bi", "O", "O", "Br", "Bi", "Br", "Bi", "O", "O", "Br", "Bi", "Br", "Bi", "O", "O", "Br", "Se", "Se", "Se", "Se", "Se", "Se", "Se", "Se", "Se", "Se", "Se", "Se", "Se", "Se", "Se", "Se", "Se", "Se", "Se", "V", "V", "V", "V", "V", "V", "V", "V", "V", "V", "V", "V", "V", "V", "V", "V", "V", "V", "V", "Se", "Se", "Se", "Se", "Se", "Se", "Se", "Se", "Se", "Se", "Se", "Se", "Se", "Se", "Se", "Se", "Se", "Se", "Se", "Se", "Se", "Se", "Se", "Se", "Se", "Se", "Se", "Se", "Se", "Se", "Se", "Se", "Se", "Se", "Se", "Se", "Se", "Se", "V", "V", "V", "V", "V", "V", "V", "V", "V", "V", "V", "V", "V", "V", "V", "V", "V", "V", "V", "Se", "Se", "Se", "Se", "Se", "Se", "Se", "Se", "Se", "Se", "Se", "Se", "Se", "Se", "Se", "Se", "Se", "Se", "Se"], "positions_A": [[-18.373, 14.875, 23.924], [-16.431, 16.828, 25.519], [-16.416, 16.815, 21.429], [-18.369, 16.826, 22.668], [-16.417, 14.876, 22.682], [-18.345, 14.894, 19.851], [-18.374, 18.774, 23.916], [-16.43, 20.727, 25.51], [-16.419, 20.718, 21.42], [-18.369, 20.722, 22.657], [-16.419, 18.776, 22.672], [-18.359, 18.791, 19.826], [-14.474, 14.872, 23.94], [-12.525, 16.818, 25.527], [-12.523, 16.818, 21.436], [-14.472, 16.82, 22.687], [-12.527, 14.865, 22.688], [-14.458, 14.866, 19.841], [-14.475, 18.774, 23.933], [-12.532, 20.722, 25.525], [-12.517, 20.712, 21.434], [-14.471, 20.722, 22.679], [-12.521, 18.77, 22.688], [-14.442, 18.772, 19.855], [-10.573, 10.964, 23.926], [-8.619, 12.908, 25.512], [-8.628, 12.918, 21.422], [-10.577, 12.914, 22.68], [-8.627, 10.963, 22.665], [-10.599, 10.946, 19.853], [-10.574, 14.861, 23.935], [-8.618, 16.808, 25.52], [-8.632, 16.82, 21.431], [-10.576, 16.816, 22.689], [-8.629, 14.86, 22.674], [-10.603, 14.865, 19.856], [-10.574, 18.764, 23.941], [-8.62, 20.71, 25.526], [-8.632, 20.719, 21.435], [-10.575, 20.716, 22.691], [-8.631, 18.759, 22.683], [-10.588, 18.771, 19.841], [-6.674, 10.963, 23.91], [-4.722, 12.914, 25.5], [-4.732, 12.918, 21.401], [-6.678, 12.914, 22.659], [-4.728, 10.968, 22.652], [-6.681, 10.968, 19.813], [-6.674, 14.862, 23.918], [-4.721, 16.809, 25.505], [-4.731, 16.815, 21.411], [-6.679, 16.81, 22.67], [-4.73, 14.864, 22.657], [-6.689, 14.844, 19.829], [-2.78, 7.079, 23.908], [-0.834, 9.03, 25.503], [-0.824, 9.024, 21.409], [-2.776, 9.023, 22.651], [-0.826, 7.078, 22.663], [-2.774, 7.072, 19.809], [-2.778, 10.974, 23.903], [-0.832, 12.924, 25.499], [-0.824, 12.922, 21.4], [-2.778, 12.92, 22.649], [-0.826, 10.975, 22.655], [-2.777, 10.964, 19.811], [-2.776, 14.865, 23.904], [-0.828, 16.818, 25.498], [-0.829, 16.818, 21.396], [-2.779, 16.816, 22.652], [-0.827, 14.87, 22.651], [-2.78, 14.874, 19.812], [0.796, 6.518, 16.36], [0.374, 3.249, 16.369], [-0.036, -0.028, 16.392], [-1.855, 8.581, 16.405], [-2.269, 5.291, 16.398], [-2.682, 2.0, 16.376], [-4.542, 10.639, 16.422], [-4.939, 7.356, 16.417], [-5.342, 4.069, 16.407], [-7.622, 9.404, 16.407], [-8.035, 6.12, 16.416], [-10.268, 11.469, 16.353], [-10.691, 8.193, 16.373], [-11.107, 4.902, 16.395], [-12.94, 13.504, 16.412], [-13.341, 10.222, 16.39], [-13.747, 6.944, 16.361], [-16.032, 12.278, 16.408], [-16.434, 8.99, 16.415], [-1.125, 6.804, 14.822], [-1.541, 3.529, 14.81], [1.968, 8.03, 14.808], [-3.775, 8.889, 14.858], [-4.184, 5.592, 14.848], [-4.594, 2.285, 14.836], [-6.448, 10.912, 14.847], [-6.847, 7.616, 14.859], [-7.258, 4.352, 14.862], [-9.508, 9.685, 14.813], [-9.938, 6.409, 14.83], [-12.195, 11.754, 14.821], [-12.594, 8.477, 14.805], [-12.991, 5.175, 14.802], [-14.859, 13.796, 14.848], [-15.264, 10.494, 14.85], [-15.675, 7.212, 14.84], [1.569, 4.744, 14.82], [-18.339, 9.277, 14.835], [-0.356, 5.039, 13.275], [-0.758, 1.754, 13.276], [2.736, 6.262, 13.276], [-3.033, 7.104, 13.296], [-3.445, 3.815, 13.284], [0.048, 8.322, 13.276], [-5.683, 9.142, 13.308], [-6.098, 5.861, 13.304], [-6.513, 2.586, 13.301], [-8.747, 7.907, 13.288], [-9.166, 4.627, 13.304], [-11.425, 9.98, 13.268], [-11.828, 6.691, 13.265], [-8.335, 11.194, 13.27], [-14.108, 12.019, 13.296], [-14.517, 8.739, 13.284], [-11.023, 13.258, 13.273], [-17.167, 10.775, 13.284], [-17.587, 7.5, 13.295], [0.821, 6.566, 10.179], [0.41, 3.283, 10.179], [0.0, 0.0, 10.179], [-1.847, 8.618, 10.179], [-2.257, 5.335, 10.179], [-2.667, 2.052, 10.179], [-4.514, 10.67, 10.179], [-4.924, 7.387, 10.179], [-5.335, 4.104, 10.179], [-7.592, 9.438, 10.179], [-8.002, 6.156, 10.179], [-10.259, 11.49, 10.179], [-10.67, 8.207, 10.179], [-11.08, 4.924, 10.179], [-12.926, 13.542, 10.179], [-13.337, 10.259, 10.179], [-13.747, 6.976, 10.179], [-16.004, 12.311, 10.179], [-16.415, 9.028, 10.179], [-1.094, 6.839, 8.633], [-1.505, 3.556, 8.633], [1.983, 8.07, 8.633], [-3.762, 8.891, 8.633], [-4.172, 5.608, 8.633], [-4.582, 2.325, 8.633], [-6.429, 10.943, 8.633], [-6.839, 7.66, 8.633], [-7.25, 4.377, 8.633], [-9.507, 9.712, 8.633], [-9.917, 6.429, 8.633], [-12.174, 11.764, 8.633], [-12.584, 8.481, 8.633], [-12.995, 5.198, 8.633], [-14.842, 13.816, 8.633], [-15.252, 10.533, 8.633], [-15.662, 7.25, 8.633], [1.573, 4.788, 8.633], [-18.33, 9.302, 8.633], [-0.342, 5.061, 7.07], [-0.752, 1.778, 7.07], [2.736, 6.292, 7.07], [-3.009, 7.113, 7.07], [-3.42, 3.83, 7.07], [0.068, 8.344, 7.07], [-5.677, 9.165, 7.07], [-6.087, 5.882, 7.07], [-6.497, 2.599, 7.07], [-8.754, 7.934, 7.07], [-9.165, 4.651, 7.07], [-11.422, 9.986, 7.07], [-11.832, 6.703, 7.07], [-8.344, 11.217, 7.07], [-14.089, 12.037, 7.07], [-14.5, 8.754, 7.07], [-11.012, 13.268, 7.07], [-17.167, 10.806, 7.07], [-17.577, 7.523, 7.07]]}}], "run_times": ["starting structure from the learned potential PET-MAD (186 atoms): 63 s on 16 vCPUs (AMD EPYC).", "r²SCAN+rVV10 relaxation in our DFT code (186 atoms): 2,041 s on 60 vCPUs (AMD EPYC).", "r²SCAN+rVV10 single point in our DFT code (186 atoms): 345 s on 60 vCPUs (AMD EPYC).", "r²SCAN+rVV10 single points on the whole and its two parts in our DFT code (186 atoms): 364 s on 60 vCPUs (Intel Xeon).", "HSE06 run on the free sheet of BiOBr for its spin–orbit shifts, without the coupling, started from r²SCAN, in our DFT code (6 atoms): 557 s on 16 vCPUs (Intel Xeon).", "HSE06 run on the free sheet of BiOBr for its spin–orbit shifts, with the coupling, started from r²SCAN, in our DFT code (6 atoms): 3,389 s on 16 vCPUs (Intel Xeon)."]}